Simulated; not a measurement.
{"formula": "Ca2FeAlO5", "space_group": "Ima2", "property": "refractive index and optical absorption", "method": {"name": "r²SCAN+U by independent particles, moved to HSE06's gap, without excitons, local fields, phonons or spin–orbit coupling", "program": "dft", "known_error": "We have no test on magnets, and in our tests on 54 other crystals with direct gaps over 1.2 eV, it missed the refractive index measured below the gap by 3% on average."}, "notes": ["In a magnet one shift for all transitions is crude, and those within an ion's own shell, which colour many such crystals, are missing.", "The onsets share the error of HSE06's gap. In our tests on 44 magnetic insulators of 3d metals, HSE06 missed the measured gap, mostly an edge of absorption, by 0.7 eV on average, and was usually too wide.", "Coordinates of k are in the reciprocal axes of the conventional cell.", "The remaining notes are on the crystal's structure and ground state.", "In our tests on oxides, the gap in r²SCAN with a U missed measured ones by 0.5 eV on average, and was about as often too wide as too narrow.", "r²SCAN+U can choose the wrong magnetic order, or give one to a crystal that really has none."], "structure": {"cell": {"a": 14.342, "b": 5.625, "c": 5.359}, "sites": [["Ca", "8c", 0.1095, 0.0306, 0], ["Fe", "4a", 0, 0, 0.4899], ["Al", "4b", 0.25, 0.5757, 0.0312], ["O", "4b", 0.25, 0.6495, 0.3596], ["O", "8c", 0.0149, 0.7462, 0.2416], ["O", "8c", 0.1463, 0.0724, 0.4633]], "relaxed_in": "r²SCAN+U (U = 2.5 eV on Fe)", "starting_structure": "a calculated one from the Materials Project"}, "values": {"refractive_index_at_long_wavelengths": 1.9, "electronic_permittivity": 3.62, "refractive_index_at_589_nm": 1.95, "refractive_index_at_589_nm_by_polarisation": {"along a": 1.88, "along b": 2.0, "along c": 1.98}, "birefringence_at_long_wavelengths": 0.104, "birefringence_at_589_nm": 0.123, "abbe_number": 24, "onset_of_direct_absorption_at_1_per_μm_eV": 3.58, "onset_above_band_gap_eV": 0.3, "onset_of_direct_absorption_at_10_per_μm_eV": 4.76, "direct_absorption_at_589_nm_per_μm": 0, "efficiency_of_an_ideal_solar_cell_0.5_μm_thick_by_direct_absorption_percent": 1.1}, "measured": ["Measured: refractive index 2.01 (brownmillerite).", "Measured: refractive index 1.98."], "ground_state": {"method": "r²SCAN+U", "program": "dft", "energy_above_hull_meV_per_atom": 0, "magnetic_order": "antiferromagnetic"}, "notes_on_the_results": {"notes": ["Every transition is moved up by 1.03 eV, which makes the least direct gap 3.35 eV, as in HSE06. The band gap in HSE06 is 3.28 eV, and without phonons nothing is absorbed between the two.", "The transition across r²SCAN+U's least direct gap, at the zone-boundary point k = (0.5, 0.5, 0), is weak: its Kane energy 2|p|²/m is 0.05 eV, as a mean over polarisations (0.01 along a, 0.13 along b and 0.00 along c). The first transition at that point whose mean Kane energy is 1 eV or more lies 1.57 eV higher.", "Some polarisation reaches 1 per μm at 3.56 eV, and at 4.02 eV all of them do, a spread of 0.46 eV. By axis, it is first reached at 4.02 eV along a, 3.70 eV along b and 3.56 eV along c.", "Up to 10 eV, the mean ε₂, smoothed, has a peak of 4.6 at 5.4 eV."]}, "run_times": {"this_property": ["HSE06 single point with band energies (18 atoms, 32 k-points, bands at 3 k-points, spin-polarised): 55 s on 16 vCPUs (AMD EPYC).", "r²SCAN+U single point with independent-particle optics, 2 runs (18 atoms, 200 k-points, spin-polarised): 51 s (1 k-point for the optics, 55 empty bands) and 12 min (80 empty bands) on 16 vCPUs (AMD EPYC).", "Together these used 3.7 vCPU-hours."]}}